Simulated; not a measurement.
{"formula": "RbNaZrO3", "space_group": "C2/c", "property": "spin–orbit splittings at the band edges", "method": {"name": "r²SCAN with spin–orbit coupling", "program": "dft", "known_error": "In our tests on 11 semiconductors with no atom heavier than tellurium, r²SCAN's split-off energies were typically 5% under the measured ones (in Carrier and Wei, arXiv:cond-mat/0403409), while its gaps are usually too narrow, and its spin splittings have had only one test against measurement (Sakano et al., arXiv:1205.3005)."}, "notes": ["The bands, and so the gap, were made self-consistent with spin–orbit coupling, with no atom moved.", "The crystal has an inversion, which with time reversal keeps every level twofold, so no band's spins are split.", "Coordinates of k are in the reciprocal axes of the conventional cell.", "The remaining notes are on the crystal's structure and ground state.", "The gap in r²SCAN is typically 20 to 30% too narrow, by our tests."], "values": {"r²SCAN_gap_without_the_coupling_eV": 4.47, "r²SCAN_gap_with_the_coupling_eV": 4.47, "valence_top_at": "zone-boundary point k = (0, 1, 0)", "conduction_bottom_at": "Γ", "valence_spin_splitting_meV": 0, "valence_spin_splitting_coefficient_α_eV_Å": 0, "conduction_spin_splitting_meV": 0, "conduction_spin_splitting_coefficient_α_eV_Å": 0}, "structure": {"cell": {"a": 6.017, "b": 11.456, "c": 5.853, "beta": 92.68}, "sites": [["Rb", "4e", 0, 0.2321, 0.25], ["Na", "4e", 0, 0.9261, 0.25], ["Zr", "4e", 0, 0.557, 0.25], ["O", "4e", 0, 0.7242, 0.25], ["O", "8f", 0.2224, 0.4914, 0.5002]], "relaxed_in": "r²SCAN", "starting_structure": "a calculated one from the Alexandria database"}, "ground_state": {"method": "r²SCAN", "program": "dft", "energy_above_hull_meV_per_atom": 26, "magnetic_order": "none"}, "notes_on_the_results": {"notes": ["Without the coupling, neither edge is a threefold level that lies clear of the other bands, so no split-off energy is given."]}, "run_times": {"this_property": ["r²SCAN+SOC single point with band energies (12 atoms, 48 k-points, with a search for the band edges over many further k-points): 13 s on 16 vCPUs (AMD EPYC)."]}}